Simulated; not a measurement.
{"formula": "KCuS", "space_group": "Pnma", "property": "self-trapping of a carrier as a small polaron", "of": {"carrier": "hole"}, "method": {"name": "r²SCAN+rVV10 supercell at one k-point, searched from several distortions in PBEsol, with the carrier's self-interaction avoided by taking its energy from an orbital of the distorted, neutral cell and its forces from a run with a twentieth of it", "program": "VASP 6.6.1, with our DFT code for the permittivities", "known_error": "In 34 cases in oxides and halides, of which only three were free holes, it agreed with measurement on whether a carrier traps itself."}, "notes": ["A starting distortion around a single atom was calculated for Cu and S, and for no other element.", "The remaining notes are on the crystal's structure and ground state.", "A real form can lie above another if it is made at high pressure or temperature. DFT can also misrank two forms, as r²SCAN puts rutile above anatase, and hcp Co above bcc.", "r²SCAN+rVV10 puts Cu's and Ag's filled d levels too high, so such a compound's gap is typically 0.6 to 1.1 eV too narrow, and can close."], "values": {"trapping_energy_eV": 0.0}, "structure": {"cell": {"a": 10.629, "b": 5.224, "c": 6.179}, "sites": [["K", "4c", 0.1556, 0.25, 0.4791], ["Cu", "4a", 0, 0, 0], ["S", "4c", 0.4114, 0.25, 0.7278]], "relaxed_in": "r²SCAN+rVV10", "starting_structure": "a calculated one from the Materials Project"}, "ground_state": {"method": "r²SCAN+rVV10", "program": "our DFT code", "energy_above_hull_meV_per_atom": 24, "magnetic_order": "none"}, "notes_on_the_results": {"notes": ["The supercell has 48 atoms, and its images lie 12.1 Å apart. In that cell, at one mean-value k-point, away from Γ, VASP relaxed three starting distortions with PBEsol, in which none bound the hole, and then the likeliest of them with r²SCAN+rVV10. In r²SCAN+rVV10, at that k-point, the undistorted cell's highest filled orbital is 84% on Cu and 13% on S, counting only what lies within spheres about the atoms.", "No self-trapped hole was found. From the likeliest starting structure it spread too far to count as localised in both functionals, even when the forces that it exerts on the atoms were artificially increased. So the trapping energy is given as 0. A large polaron, wider than the cell, isn't ruled out.", "The remaining notes are on the crystal's structure and ground state.", "Another structure of this formula, one from Alexandria in space group Cmcm, lies 12 meV per atom below the crystal."]}, "run_times": {"this_property": ["Our DFT code, r²SCAN single point, 2 runs (12 atoms): 11 s (36 k-points) and 14 s (108 k-points) on 4 vCPUs (AMD EPYC).", "Our DFT code, r²SCAN single point with band energies (12 atoms, 36 k-points, bands at 67 k-points): 7 s on 16 vCPUs (AMD EPYC).", "Our DFT code, r²SCAN single point with band energies (12 atoms, 36 k-points, bands at 15 k-points): 12 s on 4 vCPUs (AMD EPYC).", "Our DFT code, r²SCAN DFPT Γ-point phonons, permittivity and Born charges with their ground state (12 atoms, 48 k-points, further k-points of its own for the field's response): 76 s on 16 vCPUs (AMD EPYC)."]}}